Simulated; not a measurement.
{"formula": "Pd", "space_group": "P6_3/mmc", "property": "Bader charges", "method": {"name": "r²SCAN, with Bader's analysis of the density", "program": "our DFT code", "known_error": "In our tests on over 100 crystals, our DFT code's and VASP's mean charges of an element differed by 0.01 e in the median, and by about 0.3 e at most, in perchlorates, where our DFT code's match a calculation with all the electrons."}, "notes": ["A Bader charge is not an oxidation state: in a salt it's usually smaller, and in an alloy it also counts how the atoms share the space.", "Our own script averages the atoms' charges, and gives any maximum of the density on a bond between two like atoms of a non-metal or metalloid to those atoms.", "Electrons between the atoms, as in an electride, count as an atom's unless the density has a maximum there."], "caution": "The crystal's structure or ground state is in some doubt; see the notes after the results.", "values": {"mean_charges_e": {"Pd": 0.0}, "mean_basin_volumes_Å3": {"Pd": 15.0}}, "structure": {"cell": {"a": 2.749, "c": 4.594}, "sites": [["Pd", "2c", "1/3", "2/3", 0.25]], "relaxed_in": "r²SCAN", "starting_structure": "a calculated one from the Open Quantum Materials Database"}, "ground_state": {"method": "r²SCAN", "program": "our DFT code", "energy_above_hull_meV_per_atom": 33, "magnetic_order": "ferromagnetic"}, "notes_on_the_results": {"notes": ["The remaining notes are on the crystal's structure and ground state.", "The crystal's relaxation began in space group Cmcm with 2 atoms in the primitive cell, and ended within 0.03 Å of the higher symmetry of space group P6_3/mmc.", "Another structure of this formula, a measured one (COD 9008478) in space group Fm-3m, lies 33 meV per atom below the crystal.", "DFT often gives a metal weak moments that the real one lacks, so this one's may not be real."]}, "run_times": {"this_property": ["Our DFT code, r²SCAN single point with Bader charges (2 atoms, 6,912 k-points, spin-polarised): 65 s on 4 vCPUs (AMD EPYC)."]}}